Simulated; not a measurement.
{"formula": "La2RhPd", "space_group": "C2/m", "property": "optical response and colour of a metal", "method": {"name": "r²SCAN", "program": "dft", "known_error": "In our tests on 21 metals, its reflectance near 633 nm missed the measured one by 4 percentage points in the median, but by 19 to 28 in copper, TiN and AuAl₂, and in an earlier test by 38 in VN."}, "notes": ["The spectrum is that of independent particles, without local fields or spin–orbit coupling. The free electrons' damping isn't calculated, but taken as 0.1 eV. The transitions between bands are smeared by 0.1 eV, and their lifetimes, which would smooth peaks and dips, are left out.", "A reflectance is a flat surface's at normal incidence, and the colour is that of its mirror reflection in daylight. They and ε are means over polarisations. The film is free-standing and has that mean ε, and the sunlight is AM1.5G. The sphere is far smaller than the wavelength, and a value for a range is a mean over photon energy.", "r²SCAN misplaces the f levels of La, so the transitions from or to them are unreliable.", "The lowest plasmon is taken as the first energy at which ε₁ rises through zero with an ε₂ under 2, or under 5 if that zero is sharp. The strongest peak of energy loss can lie far higher. Over 8 eV ε₁ often grazes zero, so the plasmon can be many eV wide, and another zero could have counted. Its energy hasn't been tested against measurement."], "values": {"unscreened_plasma_energy_of_free_electrons_eV": 4.15, "least_unscreened_plasma_energy_over_polarisations_eV": 3.76, "polarisation_of_plasmon_and_onset": "in the direction in which the crystal conducts best", "lowest_plasmon_eV": 10.58, "interband_onset_eV": null, "reflectance_percent": {"450 nm": 50, "550 nm": 54, "633 nm": 52, "650 nm": 52}, "permittivity_at_633_nm": {"ε1": 4.3, "ε2": 22}, "interband_ε2": {"0.5 eV": 25, "0.75 eV": 16, "1 eV": 24, "1.25 eV": 22, "1.5 eV": 20, "2 eV": 22, "3 eV": 15, "5 eV": 8.2}, "colour_CIELAB": {"L*": 78, "a*": -3, "b*": 3, "C*": 4}, "sunlight_absorbed_by_an_opaque_piece_percent": 46, "daylight_through_a_10_nm_film_percent": 21, "width_of_hyperbolic_range_eV": 0.0, "absorption_of_a_small_sphere_in_water_um2_per_um3": {"400 to 700 nm": 14, "700 to 1350 nm": 5.6}, "mean_interband_ε2_from_800_to_2500_nm": 21}, "structure": {"cell": {"a": 14.326, "b": 3.984, "c": 8.695, "beta": 127.18}, "sites": [["La", "4i", 0.1361, 0, 0.2484], ["La", "4i", 0.1349, 0, 0.7727], ["Rh", "4i", 0.4063, 0, 0.0282], ["Pd", "4i", 0.4135, 0, 0.5401]], "relaxed_in": "r²SCAN", "starting_structure": "a guess, made by putting other elements into another crystal's structure, and relaxing or resizing it with learned potentials"}, "ground_state": {"method": "r²SCAN", "program": "dft", "energy_above_hull_meV_per_atom": 0, "magnetic_order": "none"}, "notes_on_the_results": {"notes": ["The free electrons' plasma energy is 4.15 eV (4.5 at 4° from c, 4.1 along b and 3.8 nearly perpendicular to the bc plane). The plasmon is given for light polarised in the direction in which the crystal conducts best. That polarisation's ε₁ first rises through zero at 0.88 eV, but with an ε₂ of 30 that is too damped to count as a plasmon. The lowest zero that is sharp, or has little loss, is the plasmon at 10.58 eV.", "Up to 8 eV, the mean ε₂ of the transitions between bands has a local peak of 25 at 1.1 eV. For light polarised in the direction in which the crystal conducts best, the ε₂ of the transitions between bands is already over 1 at 0.3 eV, the lowest energy that is looked at, so no onset is given. A clear window, in which it stays under 1 just above the plasmon, is looked for only where the plasmon lies under 5 eV.", "At 633 nm, depending on the polarisation, the reflectance runs from 51 to 54%, a contrast of 2 points by the unrounded values.", "The absorption of a small sphere of it in water has no strong, clear peak between 0.5 and 5 eV, but rises to 65 μm² per μm³ by 5 eV. The sphere's plasmon needs ε₁ near −3.5 and a small ε₂.", "From 2.08 eV to 2.61 eV, ε₁ is negative for one polarisation and positive for another, and that is the widest of several such stretches. But to count as hyperbolic it has to be larger in size than ε₂ in both, and no such range is 0.05 eV wide. Within that stretch it comes nearest at 2.28 eV, where ε is −2.6 + 20i at 7° from c and 2.9 + 22i along b."]}, "run_times": {"this_property": ["r²SCAN single point with independent-particle optics (8 atoms, 288 k-points, 144-point k-mesh for the optics, 183 bands, k·p interpolation between the k-points): 3.0 min on 4 vCPUs (AMD EPYC)."]}}